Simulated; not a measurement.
{"material": "Au₅Sn on O-terminated diamond(001)", "family": "contacts to diamond", "design": {"semiconductor": "diamond", "face": "(001)", "contact": "Au5Sn", "termination": "O"}, "name": "Au₅Sn on O-terminated diamond(001)", "semiconductor": "diamond", "semiconductor_face": "(001)", "contact": "Au5Sn", "contact_structure": "relaxed from COD 1510571", "contact_space_group": "R32", "spin": "none, so any magnetic order is left out", "terminating_element": "O", "segregated_element": null, "method": "Periodic cells of alternating semiconductor and contact, each with two interfaces and its own orientation of the contact, which takes the strain. The learned potential PET-MAD chose each cell's endings and arrangement. Our DFT code then relaxed all but the semiconductor's middle in r²SCAN (PAW, 480 eV). A barrier joins r²SCAN's Fermi level to the bulk's HSE06 band edges through the electrostatic potential in that middle, with spin–orbit coupling in the valence edge. It and the interface energy are means of the cell's two interfaces. The interface energy is against the bulk semiconductor and the strained contact, whose strain energy is the learned potential's, at the chemical potentials given, which are in the middle of any range that is left free, and against the pure element for any added atoms. That with no reservoir has each cell at the potentials that favour it least, of those that the two crystals allow. A relaxation has settled once its forces are under 0.12 eV/Å and the next step promises under 0.03 eV, or once they are under 0.35 eV/Å and two steps have gained under 0.03 eV.", "check_against_measurements": {"summary": "This method failed its comparison with measurements on such contacts. Against published hole barriers of 38 contacts on bare or terminated diamond, it was 0.62 eV off (root mean square), and 0.31 eV too high on average. The difference between two contacts or terminations was 0.66 eV off, which ties with the 0.67 eV of predicting none. Compounds and interface energies are unchecked. That comparison came before terminated faces were made to keep their order, and a rerun of most of those cases was no better. The calculated gap is 5.30 eV, against a measured 5.47 (as quoted by Baumann and Nemanich, Journal of Applied Physics 83, 2072, 1998). So these values are this method's, and aren't known to be a real contact's.", "properties": {}}, "notes": ["with one cell, the barrier is that of the arrangement found, and another search could give a different one", "the interface energy includes the added atoms' binding, against their own gas or crystal, so it can be negative", "every interface is clean and at 0 K; the search lets the outer 3 to 4 Å of each crystal mix, which for a reactive metal can take up most or all of the contact, as that may be only 11 Å thick", "the search is short and can miss the lowest arrangement, and the barriers have no image lowering or band bending", "the k-mesh is shifted to leave out the zone's centre, so states at a band's very edge aren't sampled; a negative barrier means that the Fermi level lies in the band, and its size is rough", "VASP supplied the band edges' small steps from the k-mesh to the true extrema, and the spin–orbit shift", "each face has one terminating atom for each of its outer atoms, and the search favoured arrangements that keep that layer on it under the contact"], "electron_barrier_eV": 4.41, "hole_barrier_eV": 0.88, "hse06_band_gap_eV": 5.3, "interface_energy_J_per_m2": -1.76, "interface_energy_with_no_reservoir_J_per_m2": -1.74, "values_are": "means over the cells", "cells_without_a_result": 0, "barrier_standard_error_eV": 0.52, "barrier_standard_error_is": "from the 0.52 eV by which such a contact's cells usually scatter", "chemical_potentials_against_the_elements_eV": {"C": 0.0, "Au": -0.02, "Sn": -0.09}, "cells": [{"contact_face": "(10-11)", "contact_strains_percent": [-0.7, -1.8], "area_angstrom2": 25.4, "formula": "C80Au15O8Sn4", "electron_barrier_eV": 4.41, "hole_barrier_eV": 0.88, "interface_energy_J_per_m2": -1.76, "k_mesh": [6, 6, 1], "largest_force_eV_per_angstrom": 0.236, "relaxation_settled": true, "thickest_mixed_layer_angstrom": 0.0, "contact_atoms": 19, "contact_atoms_over_3.6_angstrom_from_the_semiconductors": 17, "structure_from_the_learned_potential": {"lattice_angstrom": [[-5.035, 0.0, 0.0], [-2.518, -5.035, 0.0], [3.628, 2.404, 35.94]], "species": ["Au", "Au", "Au", "Au", "Sn", "O", "O", "O", "O", "C", "C", "C", "C", "C", "C", "C", "C", "C", "C", "C", "C", "C", "C", "C", "C", "C", "C", "C", "C", "C", "C", "C", "C", "C", "C", "C", "C", "C", "C", "C", "C", "C", "C", "C", "C", "C", "C", "C", "C", "C", "C", "C", "C", "C", "C", "C", "C", "C", "C", "C", "C", "C", "C", "C", "C", "C", "C", "C", "C", "C", "C", "C", "C", "C", "C", "C", "C", "C", "C", "C", "C", "C", "C", "C", "C", "C", "C", "C", "C", "O", "O", "O", "O", "Sn", "Au", "Au", "Au", "Au", "Au", "Sn", "Au", "Au", "Au", "Au", "Au", "Sn", "Au"], "cartesian_positions_angstrom": [[-3.874, -3.746, -13.08], [-4.593, -1.238, -11.771], [-6.475, -3.406, -11.49], [-2.07, -0.469, -10.973], [-3.779, -3.113, -9.795], [-5.072, -2.525, -8.369], [-2.481, -2.522, -8.362], [-3.777, -5.031, -7.913], [-6.287, -5.019, -7.903], [-4.636, -2.523, -7.102], [-2.922, -2.518, -7.097], [-7.538, -5.035, -7.084], [-2.536, 0.002, -7.075], [-4.999, -1.266, -6.244], [-5.005, -3.773, -6.232], [-2.552, -3.775, -6.237], [-2.554, -1.266, -6.237], [-1.257, -1.285, -5.373], [-6.299, -3.746, -5.368], [-3.777, -3.809, -5.314], [-3.78, -1.228, -5.312], [-1.26, -2.515, -4.462], [-1.254, -0.014, -4.448], [-6.298, -5.021, -4.449], [-3.777, -2.519, -4.442], [-2.518, -5.036, -3.561], [-5.036, -5.036, -3.561], [-5.036, -2.518, -3.561], [-2.518, -2.518, -3.561], [-2.518, -3.777, -2.67], [-5.036, -3.777, -2.67], [-5.036, -1.259, -2.67], [-2.518, -1.259, -2.67], [-3.777, -1.259, -1.78], [-1.259, -1.259, -1.78], [-3.777, -3.777, -1.78], [-6.294, -3.777, -1.78], [-6.294, -5.036, -0.89], [-3.777, -5.036, -0.89], [-3.777, -2.518, -0.89], [-1.259, -2.518, -0.89], [-2.518, -2.518, 0.0], [-5.036, -2.518, 0.0], [-2.518, -5.036, 0.0], [-2.518, 0.0, 0.0], [-2.518, -1.259, 0.89], [-5.036, -1.259, 0.89], [-2.518, -3.777, 0.89], [-5.036, -3.777, 0.89], [-6.294, -3.777, 1.78], [-3.777, -3.777, 1.78], [-3.777, -1.259, 1.78], [-1.259, -1.259, 1.78], [-1.259, -2.518, 2.67], [-3.777, -2.518, 2.67], [-3.777, 0.0, 2.67], [-1.259, 0.0, 2.67], [-5.036, -5.036, 3.561], [-2.518, -5.036, 3.561], [-2.518, -2.518, 3.561], [-5.036, -2.518, 3.561], [-5.031, -1.258, 4.449], [-5.034, -3.773, 4.448], [-2.518, -3.781, 4.451], [-2.516, -1.259, 4.449], [-6.294, -3.775, 5.334], [-3.776, -3.775, 5.335], [-1.254, -1.259, 5.332], [-3.776, -1.259, 5.336], [-6.292, -2.516, 6.225], [-1.262, -0.001, 6.222], [-6.294, -5.035, 6.226], [-3.778, -2.517, 6.224], [-2.521, -5.034, 7.1], [-2.52, -2.504, 7.112], [-5.034, -2.528, 7.112], [-5.034, -5.04, 7.124], [-2.518, -3.745, 7.965], [-5.036, -1.288, 7.967], [-2.518, -1.232, 8.037], [-5.038, -3.805, 8.026], [-3.736, -3.782, 8.889], [-1.219, -1.259, 8.903], [-6.336, -3.784, 8.892], [-3.818, -1.264, 8.896], [-3.793, -2.524, 9.741], [-6.277, -2.527, 9.744], [-3.377, -5.036, 9.758], [-6.701, -5.043, 9.753], [-5.031, -2.548, 10.568], [-2.514, -2.517, 10.577], [-3.811, -5.04, 11.027], [-3.739, -0.009, 11.019], [-2.517, -4.449, 12.443], [-3.359, -2.134, 13.688], [-5.302, -4.209, 14.218], [-0.848, -1.311, 14.375], [-2.767, -3.901, 15.807], [-3.522, -1.069, 16.367], [-5.34, -3.242, 17.074], [-1.091, -0.552, 17.906], [-2.793, -2.798, 18.624], [-3.621, -0.096, 19.321], [-5.305, -2.44, 20.025], [-3.603, -4.683, 20.759], [-2.818, -1.97, 21.561], [-6.05, -4.156, 22.279]]}, "structure_relaxed_in_r2scan": {"lattice_angstrom": [[-5.035, 0.0, 0.0], [-2.518, -5.035, 0.0], [3.703, 2.45, 35.939]], "species": ["Au", "Au", "Au", "Au", "Sn", "O", "O", "O", "O", "C", "C", "C", "C", "C", "C", "C", "C", "C", "C", "C", "C", "C", "C", "C", "C", "C", "C", "C", "C", "C", "C", "C", "C", "C", "C", "C", "C", "C", "C", "C", "C", "C", "C", "C", "C", "C", "C", "C", "C", "C", "C", "C", "C", "C", "C", "C", "C", "C", "C", "C", "C", "C", "C", "C", "C", "C", "C", "C", "C", "C", "C", "C", "C", "C", "C", "C", "C", "C", "C", "C", "C", "C", "C", "C", "C", "C", "C", "C", "C", "O", "O", "O", "O", "Sn", "Au", "Au", "Au", "Au", "Au", "Sn", "Au", "Au", "Au", "Au", "Au", "Sn", "Au"], "cartesian_positions_angstrom": [[-3.894, -3.749, -13.114], [-4.612, -1.195, -11.701], [-6.457, -3.38, -11.518], [-2.085, -0.466, -10.97], [-3.774, -3.082, -9.79], [-5.072, -2.513, -8.361], [-2.473, -2.51, -8.357], [-3.778, -5.045, -7.928], [-6.294, -5.012, -7.921], [-4.628, -2.517, -7.095], [-2.922, -2.519, -7.092], [-7.535, -5.034, -7.09], [-2.539, 0.003, -7.091], [-5.001, -1.261, -6.245], [-4.998, -3.775, -6.243], [-2.552, -3.775, -6.24], [-2.558, -1.26, -6.246], [-1.262, -1.281, -5.38], [-6.294, -3.755, -5.376], [-3.776, -3.812, -5.314], [-3.78, -1.227, -5.313], [-1.258, -2.519, -4.472], [-1.259, -0.015, -4.446], [-6.294, -5.021, -4.446], [-3.776, -2.52, -4.442], [-2.518, -5.036, -3.561], [-5.036, -5.036, -3.561], [-5.036, -2.518, -3.561], [-2.518, -2.518, -3.561], [-2.518, -3.777, -2.67], [-5.036, -3.777, -2.67], [-5.036, -1.259, -2.67], [-2.518, -1.259, -2.67], [-3.777, -1.259, -1.78], [-1.259, -1.259, -1.78], [-3.777, -3.777, -1.78], [-6.294, -3.777, -1.78], [-6.294, -5.036, -0.89], [-3.777, -5.036, -0.89], [-3.777, -2.518, -0.89], [-1.259, -2.518, -0.89], [-2.518, -2.518, 0.0], [-5.036, -2.518, 0.0], [-2.518, -5.036, 0.0], [-2.518, 0.0, 0.0], [-2.518, -1.259, 0.89], [-5.036, -1.259, 0.89], [-2.518, -3.777, 0.89], [-5.036, -3.777, 0.89], [-6.294, -3.777, 1.78], [-3.777, -3.777, 1.78], [-3.777, -1.259, 1.78], [-1.259, -1.259, 1.78], [-1.259, -2.518, 2.67], [-3.777, -2.518, 2.67], [-3.777, 0.0, 2.67], [-1.259, 0.0, 2.67], [-5.036, -5.036, 3.561], [-2.518, -5.036, 3.561], [-2.518, -2.518, 3.561], [-5.036, -2.518, 3.561], [-5.035, -1.258, 4.452], [-5.039, -3.778, 4.454], [-2.519, -3.779, 4.453], [-2.52, -1.259, 4.451], [-6.298, -3.774, 5.345], [-3.778, -3.772, 5.344], [-1.259, -1.259, 5.34], [-3.778, -1.257, 5.343], [-6.298, -2.514, 6.232], [-1.265, -0.001, 6.232], [-6.295, -5.035, 6.236], [-3.779, -2.514, 6.234], [-2.522, -5.034, 7.114], [-2.52, -2.496, 7.12], [-5.04, -2.534, 7.119], [-5.038, -5.036, 7.139], [-2.521, -3.738, 7.981], [-5.041, -1.292, 7.986], [-2.522, -1.232, 8.052], [-5.041, -3.804, 8.044], [-3.743, -3.781, 8.906], [-1.229, -1.254, 8.919], [-6.336, -3.782, 8.908], [-3.817, -1.256, 8.92], [-3.792, -2.521, 9.756], [-6.279, -2.525, 9.755], [-3.377, -5.035, 9.761], [-6.706, -5.034, 9.769], [-5.037, -2.541, 10.58], [-2.519, -2.517, 10.606], [-3.833, -5.04, 11.022], [-3.751, -0.003, 11.041], [-2.554, -4.42, 12.44], [-3.321, -2.102, 13.735], [-5.256, -4.219, 14.251], [-0.809, -1.318, 14.351], [-2.735, -3.911, 15.872], [-3.49, -1.082, 16.391], [-5.304, -3.279, 17.068], [-1.083, -0.599, 17.927], [-2.772, -2.781, 18.648], [-3.624, -0.104, 19.31], [-5.273, -2.458, 20.028], [-3.586, -4.659, 20.726], [-2.755, -1.924, 21.595], [-6.037, -4.122, 22.271]]}}], "run_times": ["structure search with the learned potential PET-MAD (107 atoms): 581 s on 16 vCPUs (Intel Xeon).", "r²SCAN relaxation in our DFT code (107 atoms): 184 s on 16 vCPUs (Intel Xeon).", "r²SCAN single point in our DFT code (107 atoms): 237 s on 16 vCPUs (Intel Xeon)."]}